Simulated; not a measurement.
{"formula": "CaMn2C2", "space_group": "Fddd", "property": "magnetocrystalline anisotropy and orbital moments", "method": {"name": "r²SCAN with spin–orbit coupling, in the projected form, by second variation, summed by tetrahedra, without the spins' canting", "program": "dft", "known_error": "On 20 ferromagnetic metals in our tests, given their measured structures and orders, it had the measured easy direction for 16 and the anisotropy constant within a factor of two for 10, but another order can reverse its sign. r²SCAN has no unique form for spins that can tilt. On 60 random magnets with small cells, in the DFT code but with smearing, older PAW data and coarser k-meshes, the spin–orbit part in its multicollinear form, which we trust less, differed from the projected form's by a median of 21%, and had the other sign for 6."}, "notes": ["The anisotropy is for 0 K, and includes the dipolar energy. We haven't tested the orbital moments against measurements.", "The remaining notes are on the crystal's structure and ground state.", "r²SCAN can give a metal moments that are too large, or that the real one lacks, and can choose the wrong order."], "values": {"anisotropy_constant_MJ_per_m3": 0.28, "anisotropy_energy_meV_per_magnetic_atom": 0.053, "easy_axis": "b", "hard_axis": "c", "direction_is_clear_of_the_k_point_error": true, "orbital_moments_μB": {"spins along b": {"Mn": 0.003}, "spins along a": {"Mn": 0.006}}}, "structure": {"origin_choice": 2, "cell": {"a": 6.111, "b": 8.591, "c": 9.243}, "sites": [["Ca", "8a", 0.125, 0.125, 0.125], ["Mn", "16g", 0.125, 0.125, 0.4917], ["C", "16f", 0.125, 0.4376, 0.125]], "relaxed_in": "r²SCAN", "starting_structure": "a calculated one, made by putting other elements into a structure from the Materials Project or the Crystallography Open Database and relaxing it with the learned potential PET-OMat"}, "ground_state": {"method": "r²SCAN", "program": "dft", "energy_above_hull_meV_per_atom": 71, "magnetic_order": "antiferromagnetic"}, "notes_on_the_results": {"notes": ["In the calculated order, spins are opposed in all of the Mn–Mn pairs at 2.46 Å and in all at 2.64 Å. The real crystal's pattern can be another.", "Spin–orbit coupling is added to the collinear state by second variation. In r²SCAN the spin moments within atomic spheres are Mn ±2.11 μB.", "The easiest direction is b. Spins along a cost 0.053 meV per magnetic atom more, and along c, the hardest, 0.089. The barrier between the first two is K = 0.282 MJ/m³, to within about 0.093 from the k-points and how they are summed.", "In meV per magnetic atom, the energy along a less that along b is made of +0.044 from spin–orbit coupling in second variation with smearing, +0.010 from removing the smearing and +0.000 from the dipolar fields between the atoms (without a sample's shape). Half the change in each element's spin–orbit energy is Ca +0.003, Mn +0.041, C +0.000. That splits what two elements cause together equally between them, and would add up to the first part if second order were exact.", "Orbital moments are means over a site's atoms, projected on orthogonalised (Löwdin) atomic orbitals, in second variation, and positive where parallel to the atom's spin.", "The dipolar part is summed over the spin density of the run without spin–orbit coupling. It leaves out each atom's field on itself, taking an atom to be all the points that lie nearest to it. With touching spheres as the atoms, it would be +0.001 meV per magnetic atom, in place of +0.000.", "In its projected form, r²SCAN sees the spin density only along the direction that is being tested, so a tilt of the spins away from that direction has no exchange field. Symmetry lets the spins cant when they lie along some of these directions. The projected form leaves out the energy of that canting, which can exceed the whole anisotropy, and reverse its sign.", "The finest k-mesh has 2,744 points. The directions' energies are summed on it by tetrahedra, which have no smearing but converge more slowly with the k-mesh. The density, the spin and orbital moments and the elements' shares have a Gaussian smearing of 0.1 eV. The PAW data and the cutoff, of 528 eV, are the defaults of the DFT code."]}, "run_times": {"this_property": ["r²SCAN single point (10 atoms, 7×7×7 k-mesh, spin-polarised): 21 s on 4 vCPUs (Intel Xeon).", "NumPy and SciPy, dipolar sum over the spin density: 4 s on 4 vCPUs (Intel Xeon).", "r²SCAN single point with force-theorem magnetic anisotropy, continued from the converged state (10 atoms, 7×7×7 k-mesh, 14×14×14 k-mesh for the non-self-consistent bands, spin-polarised): 4.0 min on 4 vCPUs (Intel Xeon).", "Together these used 18 vCPU-minutes."]}}